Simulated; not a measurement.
{"formula": "Ca3Ge2As4", "space_group": "P2_1/c", "property": "point defect", "of": {"defect": "N on As's site", "site": ["As", "4e", 0.03, 0.6862, 0.2238]}, "method": {"name": "r²SCAN supercell at one k-point, searched from several starting structures in PBEsol, corrected for its size, and set against HSE06's band edges", "program": "VASP 6.6.1, with our DFT code for the band edges and the permittivity, and pydefect 0.10.1 for the correction"}, "notes": ["N₂ is taken as no richer than at 1000 K and 1 bar, and all else is at 0 K."], "caution": "Some of these results are doubtful; see the notes after them.", "structure": {"cell": {"a": 7.311, "b": 17.932, "c": 7.271, "beta": 111.66}, "sites": [["Ca", "4e", 0.2176, 0.1833, 0.0127], ["Ca", "4e", 0.2556, 0.0583, 0.5115], ["Ca", "4e", 0.2627, 0.5616, 0.5022], ["Ge", "4e", 0.2096, 0.6271, 0.0311], ["Ge", "4e", 0.3185, 0.7409, 0.9205], ["As", "4e", 0.0027, 0.5595, 0.7453], ["As", "4e", 0.03, 0.6862, 0.2238], ["As", "4e", 0.4857, 0.1954, 0.7684], ["As", "4e", 0.4946, 0.0659, 0.2526]], "relaxed_in": "r²SCAN", "starting_structure": "a measured one from the Crystallography Open Database"}, "values": {"host_band_gap_eV": 1.22, "stable_charges": [0, -2], "transition_levels": [{"charges": "0/-2", "above_valence_band_eV": 1.2, "below_conduction_band_eV": 0.02}], "formation_energy_with_fermi_level_at_valence_band_top_eV": {"0": 1.57, "-1": 3.04, "-2": 3.97}, "formation_energy_with_fermi_level_in_mid_gap_eV": 1.57, "growth_for_these_energies": {"favours_the_defect": "most", "chemical_potentials_from_elements_at_0_K_eV": {"N": -1.03, "As": -0.64}, "in_equilibrium_with": ["elemental Ge", "N₂ gas at 1000 K and 1 bar", "solid Ca₄GeAs₄ (structure by analogy)"]}, "capture_of_a_carrier": {"charge_before": -2, "captures": "hole", "zero_phonon_line_eV": 0.93, "relaxation_energy_eV": 0.36, "mean_phonon_energy_meV": 27, "huang_rhys_factor": 13.4, "classical_barrier_to_nonradiative_capture_eV": 0.23, "emission_peak_if_radiative_eV": 0.58, "emission_width_at_300_K_eV": 0.33}}, "ground_state": {"method": "r²SCAN", "program": "our DFT code", "energy_above_hull_meV_per_atom": 0, "magnetic_order": "none"}, "notes_on_the_results": {"notes": ["Charges from +2 to −2 were calculated, in a supercell of 108 atoms whose images lie 12.1 Å apart. There, at one mean-value k-point, away from Γ, VASP relaxed 20 defect structures with PBEsol, and then, with r²SCAN, the best at each charge that the defect held. A relaxation stops, often at its first step in the second functional, once it is predicted to gain under 4 meV more in the first or 8 meV in the second, and that gain is counted. One that runs out of steps may have up to 50 meV left. The size correction (after Kumagai and Oba) uses a static permittivity of 16.3 to 17.7 by axis. Of three sites it is on the one that is lowest at a charge of 0, by 0.03 and 0.09 eV in PBEsol. Its other charges were started only there, and on another site its levels may differ. Of the four sites that As has, only three were calculated.", "Aligned by the mean electrostatic potential, HSE06's valence-band top lies 0.16 eV below r²SCAN's, and its conduction-band bottom 0.14 eV above r²SCAN's, whose gap is 0.92 eV with the supercell's settings. Unless it is said below, a deep level stays put while those edges move, so its depth changes by that edge's shift.", "The level (0/−2) takes more than one electron at once (negative U), and there the charge −1 lies 0.27 eV higher.", "At a charge of 0, it has 2 Ge at 1.93 to 1.97 Å, where As had 2 Ge at 2.44 to 2.48 Å, and lies 0.5 Å off the site. At a charge of −2, it has 1 Ge at 1.88 Å, where As had 2 Ge at 2.44 to 2.48 Å (of which 1 Ge is now 3.06 Å away), and lies 0.9 Å off the site, and one Ca atom has moved 0.7 Å towards the defect's site.", "At a charge of −2 the defect can capture a hole from the valence-band top, which frees 0.93 eV. The atoms then move, by 3.6 amu^½ Å in mass-weighted distance, and give 0.36 eV to phonons, so the emission peaks at 0.58 eV. Of that relaxation, 0.05 eV is the correction for the cell's size, mostly for the ions' polarisation beyond it. The motion and its forces are only those within the cell. By the forces that set off that motion, the phonons' mean energy is 27 meV, and so the Huang–Rhys factor is 13. That makes the band 0.23 eV wide at half its height in the cold, and 0.33 eV at 300 K. The two states' parabolas cross 0.23 eV up, which is the classical barrier to capture without light. Any error in HSE06's gap passes into these energies. This capture is at the level (−1/−2), 0.93 eV above the valence-band top and 0.29 eV below the conduction-band bottom. That isn't among the levels above, since the state at a charge of −1 misses being stable by 0.27 eV where it comes nearest. In that state, with one unpaired electron and 63% of the atoms' spin on one N and one Ge, it has 1 Ge at 1.90 Å, where As had 2 Ge at 2.44 to 2.48 Å (of which 1 Ge is now 2.86 Å away), and lies 0.8 Å off the site, and one Ca atom has moved 0.8 Å towards the defect's site. Stiff modes rule the phonons' mean energy, so the Huang–Rhys factor is a lower bound. In our tests in GaN, this method's emission peaks were 0.15 to 0.9 eV too low.", "That near the conduction-band bottom, and at so high a charge, (0/−2) may not lie in the gap at all, given the error of the correction for the cell's size.", "The level (0/−2) lies inside r²SCAN's own conduction band, and would leave the gap if it moved with that edge to HSE06's. An electron that might trap itself beside it wasn't sought. Only the nearest neighbours are listed, so longer bonds may be left out.", "The remaining notes are on the crystal's structure and ground state.", "At its size, the gap in r²SCAN is typically 20 to 40% too narrow, by our tests, and can be under half the real one."], "on_the_method": {"known_error": "This sort of defect wasn't checked systematically, but donors' levels deeper than 0.1 eV were 0.4 eV from measured ones on average, and anion vacancies' 0.6 eV; formation energies were 0.5 eV off for Schottky and Frenkel pairs, nearly all in halides, and a like calculation of neutral oxygen vacancies was 0.8 eV off."}}, "run_times": {"this_property": ["Our DFT code, r²SCAN single point (36 atoms, 12 k-points): 30 s on 4 vCPUs (AMD EPYC).", "Our DFT code, HSE06 single point with band energies (36 atoms, 10 k-points, bands at 2 k-points): 5.3 min on 32 vCPUs (Intel Xeon).", "Our DFT code, r²SCAN single point with band energies (36 atoms, 24 k-points, bands at 4 k-points): 18 s on 16 vCPUs (AMD EPYC).", "Our DFT code, r²SCAN DFPT Γ-point phonons, permittivity and Born charges with their ground state (36 atoms, 24 k-points, 50-point k-mesh for the density and further k-points of its own for the field's response): 17 min on 16 vCPUs (Intel Xeon).", "pydefect, finite-size charge corrections, 21 runs: 2 to 4 s each on 4 vCPUs, summing to 62 s.", "Its runs, timed or not, include those on the perfect crystal, and any on an element, but not those behind its hull of competing phases."]}}